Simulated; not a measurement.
{"formula": "La2ScIn3", "space_group": "P4/mmm", "property": "electric field gradients and quadrupole couplings", "method": {"name": "r²SCAN", "program": "dft", "known_error": "In our tests on 74 crystals, 83 quadrupole couplings of various elements lay typically 10% from the measured ones, and within 25% four times in five, though small ones can be far off."}, "notes": ["The gradients are for atoms at rest. Vzz is the tensor's principal value of largest size. A coupling is the size of eQVzz/h, for the isotope's tabulated quadrupole moment Q (Stone, IAEA, INDC(NDS)-0833, 2021). A site's number counts its element's sites in the structure's order.", "Spin–orbit coupling is left out, which can move the gradients at and beside In. In our tests it moved some heavy elements' by next to nothing, and Bi's in Bi₂Se₃ by over half."], "caution": "Some of these results are doubtful; see the notes after them.", "values": {"sites": {"La": {"Vzz_1e21_V_per_m2": -4.93, "asymmetry": 0.0, "isotope": "139La", "quadrupole_coupling_size_MHz": 24.6, "highest_NQR_line_MHz": 5.26}, "Sc": {"Vzz_1e21_V_per_m2": 0.84, "asymmetry": 0.0, "isotope": "45Sc", "quadrupole_coupling_size_MHz": 4.46, "highest_NQR_line_MHz": 0.956}, "In1": {"Vzz_1e21_V_per_m2": -5.79, "asymmetry": 0.0, "Vzz_axis": "along c", "isotope": "115In", "quadrupole_coupling_size_MHz": 108, "highest_NQR_line_MHz": 18.0}, "In2": {"Vzz_1e21_V_per_m2": -1.08, "asymmetry": 0.0, "Vzz_axis": "along c (towards a neighbouring In)", "isotope": "115In", "quadrupole_coupling_size_MHz": 20.2, "highest_NQR_line_MHz": 3.36}}}, "structure": {"cell": {"a": 3.755, "c": 11.868}, "sites": [["La", "2g", 0, 0, 0.3195], ["Sc", "1a", 0, 0, 0], ["In", "1d", 0.5, 0.5, 0.5], ["In", "2h", 0.5, 0.5, 0.1353]], "relaxed_in": "r²SCAN", "starting_structure": "a calculated one from the Alexandria database"}, "ground_state": {"method": "r²SCAN", "program": "dft", "energy_above_hull_meV_per_atom": 29, "magnetic_order": "none"}, "notes_on_the_results": {"notes": ["By Löwdin's projections, In1's p orbital along the axis of Vzz holds 0.78 electrons, and the two across it 0.69 each on average; In2's p orbital along the axis of Vzz holds 0.77 electrons, and the two across it 0.79 each on average. These counts move charge from anions to cations, so they compare only between sites with like neighbours, and to about 0.03 electron. In our tests an imbalance of under 0.2 electron followed the gradient poorly.", "At La and Sc, a coarser mesh of k-points may change the gradient by up to a quarter, or by 0.04 × 10²¹ V/m² where it is small."]}, "run_times": {"this_property": ["r²SCAN single point with electric field gradients (6 atoms, 2,420 k-points): 11 s on 16 vCPUs (AMD EPYC).", "r²SCAN single point with electric field gradients (6 atoms, 1,152 k-points): 22 s on 4 vCPUs (AMD EPYC).", "r²SCAN single point (6 atoms, 588 k-points): 20 s on 4 vCPUs (AMD EPYC).", "Together these used 5.7 vCPU-minutes."]}}